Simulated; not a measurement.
{"formula": "LiBa3SbO6", "space_group": "R-3c", "property": "Mössbauer parameters", "of": {"nucleus": "121Sb"}, "method": {"name": "r²SCAN", "program": "dft", "known_error": "In our tests its isomer shifts missed 16 measured ones by 0.5 mm/s on average, and its quadrupole couplings missed 83 measured ones of various elements, three of them Sb's, by 10% in the median."}, "notes": ["The parameters are for atoms at rest. Velocities are for the γ ray of 37.13 keV. The coupling is eQVzz, for the ground level's tabulated quadrupole moment Q of −543 mb (Stone, IAEA, INDC(NDS)-0833, 2021).", "The isomer shift is against InSb, from the density at the nucleus by a straight line that is fitted to the measured shifts of 16 sites. In our tests that line put InSb itself at +0.47 mm/s, and not at zero. How well it ranks similar crystals hasn't been tested.", "Spin–orbit coupling is left out, which can move the gradients at and beside Sb. In our tests it moved some heavy elements' by next to nothing, and Bi's in Bi₂Se₃ by over half.", "The remaining notes are on the crystal's structure and ground state.", "The gap in r²SCAN is typically 20 to 30% too narrow, by our tests."], "structure": {"cell": {"a": 10.302, "c": 11.564}, "sites": [["Li", "6a", 0, 0, 0.25], ["Ba", "18e", 0.3504, 0, 0.25], ["Sb", "6b", 0, 0, 0], ["O", "36f", 0.0174, 0.165, 0.3964]], "relaxed_in": "r²SCAN", "starting_structure": "a calculated one from the Open Quantum Materials Database"}, "values": {"sites": {"Sb": {"isomer_shift_mm_per_s": 7.61, "quadrupole_coupling_mm_per_s": 0.41, "Vzz_1e21_V_per_m2": -0.93, "asymmetry": 0, "Vzz_axis": "along c"}}}, "ground_state": {"method": "r²SCAN", "program": "dft", "energy_above_hull_meV_per_atom": 0, "magnetic_order": "none"}, "notes_on_the_results": {"notes": ["By Löwdin's projections, Sb's valence shell holds 0.98 s and 1.86 p electrons, of which the p orbital along the axis of Vzz holds 0.63 electrons, and the two across it 0.61 each on average. These counts move charge from anions to cations, so they compare only between sites with like neighbours, and to about 0.03 electron. In our tests an imbalance of under 0.2 electron followed the gradient poorly. In a few test crystals an s electron was worth about −19 mm/s of shift, and a p electron +1."]}, "run_times": {"this_property": ["r²SCAN single point with electric field gradients (22 atoms, 128 k-points): 16 s on 4 vCPUs (AMD EPYC).", "r²SCAN single point (22 atoms, 128 k-points): 43 s on 4 vCPUs (Intel Xeon).", "Together these used 3.9 vCPU-minutes."]}}